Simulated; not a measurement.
{"formula": "SrMg3Zn", "space_group": "P2_1/m", "property": "plasma frequency and Fermi velocity", "method": {"name": "r²SCAN", "program": "The DFT code and BoltzTraP2 26.3.1", "known_error": "In our tests on 28 metals, its plasma frequencies missed the measured ones by 13% in the median and were mostly too high, most of all in the magnets Fe and FeSn, at 1.7 and 2.6 times the measured."}, "notes": ["BoltzTraP2 interpolated the bands from 4686 irreducible k-points. The sums over the Fermi surface are at 300 K, without spin–orbit coupling. The plasma frequency is Drude's, unscreened. All electrons are taken to have one mean free path λ, which isn't calculated. Correlations that make electrons heavier are left out."], "values": {"plasma_frequency_eV": 3.94, "rms_fermi_velocity_1e5_m_per_s": 5.65, "resistivity_times_mean_free_path_1e-16_ohm_m2": 19.8, "lowest_plasma_frequency_eV": 3.49, "highest_plasma_frequency_eV": 4.29, "resistivity_times_mean_free_path_along_best_axis_1e-16_ohm_m2": 17.6, "resistivity_times_mean_free_path_along_worst_axis_1e-16_ohm_m2": 22.5}, "structure": {"cell": {"a": 6.059, "b": 6.112, "c": 7.583, "beta": 113.09}, "sites": [["Sr", "2e", 0.2033, 0.25, 0.1348], ["Mg", "2e", 0.6626, 0.25, 0.6137], ["Mg", "4f", 0.2217, 0.0061, 0.6925], ["Zn", "2e", 0.616, 0.25, 0.9636]], "relaxed_in": "r²SCAN", "starting_structure": "a calculated one from the Alexandria database"}, "ground_state": {"method": "r²SCAN", "program": "dft", "energy_above_hull_meV_per_atom": 44, "magnetic_order": "none"}, "notes_on_the_results": {"notes": ["The plasma frequency is 4.29 eV at 4° from the normal to the ab plane, 4.00 along b and 3.49 at 4° from a, with a root mean square of 3.94. On their own k-mesh, these sums have 0.48 states per eV and atom at the Fermi level.", "The resistivity times λ is 17.6 × 10⁻¹⁶ Ω m² at 2° from the normal to the ab plane, 20.0 along b and 22.5 at 2° from a, with a harmonic mean of 19.8."]}, "run_times": {"this_property": ["r²SCAN single point with band energies, 10 runs (10 atoms, 200 k-points): from 10 s (bands at 90 k-points) to 49 s (bands at 2,343 k-points) on 16 vCPUs (AMD EPYC), summing to 3.7 min.", "BoltzTraP2, band interpolation and Boltzmann transport, 4 runs (10 atoms): from 7 s (8 bands, 90 irreducible k-points) to 22 s (7 bands, 1,640 irreducible k-points) on 4 vCPUs (AMD EPYC), summing to 51 s.", "BoltzTraP2, band interpolation and Boltzmann transport (10 atoms, 7 bands, 4,686 irreducible k-points): 60 s on 32 vCPUs (AMD EPYC).", "Together these used 95 vCPU-minutes."]}}